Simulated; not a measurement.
{"formula": "BaLa2ZnO5", "space_group": "I4/mcm", "property": "the electronic and static permittivities, Born charges and optical vibrations at Γ", "method": {"name": "the dielectric response, starting from the crystal as relaxed in PBEsol", "program": "our DFT code", "run_in": "PBEsol", "as_run": ["Our DFT code calculated the response to a field and the vibrations at Γ by perturbation theory in PBEsol, for the relaxed crystal. The k-mesh may be coarse for the vibrations. It wasn't refined further, since a small error in their forces would change the static permittivity by under 4%."], "by_quantity": ["birefringence: PBEsol, of the electrons alone, at long wavelengths; in size", "refractive index: PBEsol, of the electrons alone, at long wavelengths"], "in_general": "Perturbation theory gives the electronic permittivity and, except in most magnets, the Born charges. Where it can't take the ground state's functional, another stands in. Harmonic vibrations give the ions' part. Against measurements, r²SCAN's electronic permittivity was typically 5% off (HSE06's 2%), at worst 31% high or 66% low, and the top frequency 3%. Across 120 crystals, r²SCAN's static permittivity was typically 4% off below 20, and 21% above. Our DFT code gives the electrons' response and force constants. A repeat uses VASP. Our own scripts take slopes where runs give only forces or Berry phases, impose symmetry and sum rules, find the modes, and apply Gonze and Lee's formulas."}, "caution": "Some of these results are doubtful; see the notes after them.", "values": {"electronic_permittivity": 4.9, "static_permittivity": 32.9, "refractive_index": 2.215, "birefringence": 0.028, "lowest_optical_vibration_at_Γ_in_cm⁻¹": 65, "highest_vibration_at_Γ_without_the_longitudinal_shift_in_cm⁻¹": 618, "highest_vibration_at_Γ_with_the_longitudinal_shift_in_cm⁻¹": 622}, "structure": {"cell": {"a": 6.837, "c": 11.515}, "sites": [["Ba", "4a", 0, 0, 0.25], ["La", "8h", 0.1738, 0.6738, 0], ["Zn", "4b", 0, 0.5, 0.25], ["O", "4c", 0, 0, 0], ["O", "16l", 0.1463, 0.6463, 0.3664]], "relaxed_in": "PBEsol", "starting_structure": "a measured one from the Crystallography Open Database"}, "notes_on_the_results": {"notes": ["Our DFT code calculated the response to a field and the vibrations at Γ by perturbation theory in PBEsol, for the relaxed crystal. The k-mesh may be coarse for the vibrations. It wasn't refined further, since a small error in their forces would change the static permittivity by under 4%.", "Electronic permittivity ε∞, with the ions held: 4.95 in the plane of a and b and 4.82 along c, with a mean of 4.90. Well below the gap and above the vibrations, the mean gives a refractive index of 2.215, and the birefringence is 0.028, with the lower index for a field along c.", "Born charges in e, as means over directions: Ba +2.73 (principal values +2.55, +2.55 and +3.09), La +4.16 (principal values +3.64, +4.21 and +4.63), Zn +1.97 (principal values +1.68, +1.68 and +2.55), O1 −2.75 (principal values −3.13, −3.13 and −1.99), O2 −2.57 (principal values −3.18, −2.29 and −2.23).", "Static permittivity, with the ions free and the cell held: 35.6 in the plane of a and b and 27.5 along c, with a mean of 32.9. Of the 27.9 that the ions add to the mean, 8.37 comes from the vibration at 133 cm⁻¹ (kinetic energy 47% La, 31% Zn and 22% O), 6.80 from that at 163 cm⁻¹ (55% O and 44% La) and 3.51 from that at 101 cm⁻¹ (70% Ba and 15% O). The lowest vibration that adds 0.1 or more is at 92 cm⁻¹ (70% Ba and 26% La), and adds 0.92. The polar vibrations' mean frequency, weighted by what each adds and taken over inverse squares, is 143 cm⁻¹.", "Optical vibrations at Γ, without the longitudinal shift, run from 65 to 618 cm⁻¹, and number 51. The lowest one's kinetic energy is 75% Ba and 24% La, and the highest one's 100% O. With the field that a long polar wave brings, the highest frequency in any direction is 622 cm⁻¹, and that vibration's kinetic energy is 88% O."]}, "run_times": {"this_calculation": ["Our DFT code, PBEsol DFPT Γ-point phonons, permittivity and Born charges with their ground state (18 atoms, 32 k-points, 32-point k-mesh for the density and further k-points of its own for the field's response): 17 s on 16 vCPUs (AMD EPYC)."]}}